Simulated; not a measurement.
{"formula": "PtBi2", "space_group": "Pbca", "property": "Bader charges", "method": {"name": "r²SCAN+rVV10, with Bader's analysis of the density", "program": "our DFT code", "known_error": "In our tests on over 100 crystals, our DFT code's and VASP's mean charges of an element differed by 0.01 e in the median, and by about 0.3 e at most, in perchlorates, where our DFT code's match a calculation with all the electrons."}, "notes": ["A Bader charge is not an oxidation state: in a salt it's usually smaller, and in an alloy it also counts how the atoms share the space.", "Our own script averages the atoms' charges, and gives any maximum of the density on a bond between two like atoms of a non-metal or metalloid to those atoms.", "Electrons between the atoms, as in an electride, count as an atom's unless the density has a maximum there.", "The values leave out spin–orbit coupling."], "values": {"mean_charges_e": {"Pt": -0.85, "Bi": 0.43}, "mean_basin_volumes_Å3": {"Pt": 24.1, "Bi": 26.8}}, "structure": {"cell": {"a": 6.764, "b": 6.84, "c": 13.428}, "sites": [["Pt", "8c", 0.0028, 0.1651, 0.1295], ["Bi", "8c", 0.1271, 0.5372, 0.1851], ["Bi", "8c", 0.1397, 0.1946, 0.9351]], "relaxed_in": "r²SCAN+rVV10", "starting_structure": "a calculated one from the Materials Project"}, "ground_state": {"method": "r²SCAN+rVV10", "program": "our DFT code", "energy_above_hull_meV_per_atom": 0, "magnetic_order": "none"}, "run_times": {"this_property": ["Our DFT code, r²SCAN+rVV10 single point with Bader charges (24 atoms, 144 k-points): 49 s on 16 vCPUs (AMD EPYC)."]}}